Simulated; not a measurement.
{"formula": "C16H13NO5S2Se", "space_group": "P2_1", "property": "relaxed structure and formation energy", "method": {"name": "r²SCAN+rVV10", "program": "dft", "known_error": "On molecular and organic crystals with hydrogen in our tests, none with a Hubbard U, it put 14 formation energies 0.1 eV per atom below their measured enthalpies, and made volumes 5% too small, on average. Its competing phases and elements may have used any of our builds. Put on one zero, their energies agreed within 0.13 meV per atom in nine of ten, but about one magnetic run in fifty ended in another state."}, "notes": ["The hull is built from a list of measured and predicted phases of these elements, in the same method. Most of those were relaxed by a learned potential and then loosely by DFT, which in a few left the potential's cell as it was.", "The formation energy leaves out zero-point energy, which matters with so much hydrogen.", "The cohesive energy is relative to free atoms, and not to free molecules.", "An organic compound can lie far above the hull and still keep, since its bonds change only over high barriers.", "The groups are judged by their atoms' distances, and leave out bonds to metals.", "A label such as C1 counts that element's sites, in the structure's order.", "Our list of phases has no other structure of this formula, so none was compared.", "In a crystal of molecules, the gap in r²SCAN+rVV10 was typically 35 to 45% narrower than by G₀W₀ in our tests."], "structure": {"cell": {"a": 4.518, "b": 18.282, "c": 9.379, "beta": 94.14}, "sites": [["C", "2a", 0.0143, 0, 0.4852], ["C", "2a", 0.0885, 0.891, 0.345], ["C", "2a", 0.1276, 0.4123, 0.7592], ["C", "2a", 0.1348, 0.2599, 0.4125], ["C", "2a", 0.1593, 0.9344, 0.465], ["C", "2a", 0.1823, 0.0427, 0.9785], ["C", "2a", 0.2023, 0.5218, 0.6192], ["C", "2a", 0.2714, 0.4787, 0.7411], ["C", "2a", 0.3024, 0.3797, 0.2546], ["C", "2a", 0.3714, 0.3087, 0.2145], ["C", "2a", 0.3895, 0.4385, 0.1733], ["C", "2a", 0.3787, 0.9924, 0.0316], ["C", "2a", 0.393, 0.8557, 0.9887], ["C", "2a", 0.4208, 0.0778, 0.2172], ["C", "2a", 0.4645, 0.9274, 0.9509], ["C", "2a", 0.4717, 0.797, 0.9067], ["H", "2a", 0.0812, 0.7845, 0.6179], ["H", "2a", 0.0666, 0.0343, 0.5776], ["H", "2a", 0.0629, 0.0411, 0.875], ["H", "2a", 0.1053, 0.2063, 0.4598], ["H", "2a", 0.2343, 0.2292, 0.7657], ["H", "2a", 0.1812, 0.3779, 0.8509], ["H", "2a", 0.2033, 0.8396, 0.3325], ["H", "2a", 0.1822, 0.3901, 0.348], ["H", "2a", 0.2608, 0.2942, 0.4903], ["H", "2a", 0.2758, 0.8452, 0.0832], ["H", "2a", 0.3295, 0.9166, 0.5447], ["H", "2a", 0.3436, 0.4939, 0.2068], ["H", "2a", 0.4158, 0.7418, 0.9378], ["O", "2a", 0.044, 0.2381, 0.8129], ["O", "2a", 0.0906, 0.6341, 0.3416], ["O", "2a", 0.3001, 0.6471, 0.1102], ["O", "2a", 0.2971, 0.2485, 0.2887], ["O", "2a", 0.4514, 0.7303, 0.3025], ["N", "2a", 0.4907, 0.5123, 0.8328], ["Se", "2a", 0.1399, 0.1237, 0.0948], ["S", "2a", 0.2129, 0.6833, 0.2392], ["S", "2a", 0.4075, 0.6027, 0.622]], "relaxed_in": "r²SCAN+rVV10", "before_relaxation": {"source": "a measured one from the Crystallography Open Database", "space_group": "P2_1", "cell": {"a": 4.641, "b": 18.263, "c": 9.448, "beta": 94.29}, "sites": [["C", "2a", 0.0155, 0, 0.4785], ["C", "2a", 0.0907, 0.8908, 0.3401], ["C", "2a", 0.1213, 0.4116, 0.7632], ["C", "2a", 0.1407, 0.256, 0.4139], ["C", "2a", 0.1596, 0.9344, 0.4593], ["C", "2a", 0.1906, 0.04, 0.9783], ["C", "2a", 0.197, 0.5202, 0.6253], ["C", "2a", 0.2648, 0.4771, 0.7454], ["C", "2a", 0.3019, 0.3776, 0.2559], ["C", "2a", 0.3693, 0.3066, 0.2167], ["C", "2a", 0.3852, 0.4363, 0.1745], ["C", "2a", 0.3875, 0.9907, 0.0288], ["C", "2a", 0.3994, 0.8535, 0.9841], ["C", "2a", 0.4272, 0.0765, 0.2133], ["C", "2a", 0.4703, 0.925, 0.9485], ["C", "2a", 0.4734, 0.795, 0.9026], ["H", "2a", 0.0466, 0.7785, 0.6145], ["H", "2a", 0.0608, 0.0298, 0.5596], ["H", "2a", 0.0819, 0.0341, 0.8898], ["H", "2a", 0.1099, 0.2086, 0.4589], ["H", "2a", 0.1634, 0.2322, 0.7413], ["H", "2a", 0.167, 0.3818, 0.8441], ["H", "2a", 0.1911, 0.846, 0.3296], ["H", "2a", 0.1996, 0.386, 0.3378], ["H", "2a", 0.2503, 0.2882, 0.4812], ["H", "2a", 0.2981, 0.845, 0.0663], ["H", "2a", 0.3068, 0.919, 0.5282], ["H", "2a", 0.3433, 0.4848, 0.2028], ["H", "2a", 0.4181, 0.7468, 0.927], ["O", "2a", 0.0298, 0.2331, 0.8069], ["O", "2a", 0.1241, 0.6298, 0.3404], ["O", "2a", 0.291, 0.6435, 0.1063], ["O", "2a", 0.2999, 0.2455, 0.2906], ["O", "2a", 0.4605, 0.7271, 0.2919], ["N", "2a", 0.48, 0.5107, 0.837], ["Se", "2a", 0.1475, 0.1205, 0.0951], ["S", "2a", 0.2194, 0.6791, 0.2352], ["S", "2a", 0.4033, 0.6011, 0.6268]]}}, "values": {"formation_energy_eV_per_atom": -0.22, "energy_above_hull_meV_per_atom": 249, "cohesive_energy_eV_per_atom": 5.0, "band_gap_eV": 3.02, "gap_is_direct": false, "least_direct_gap_eV": 3.07, "density_g_per_cm3": 1.9, "volume_Å3_per_atom": 10.17, "magnetic_order": "none", "covalent_groups_of_non_metals_per_formula_unit": {"C16H12NOSSe": 1, "HSO4": 1}, "dimensions_of_bonding": 0, "is_polar": true, "nearest_neighbours_Å": {"H–O": 1.01, "C–H": 1.08, "C–C": 1.35, "C–N": 1.36, "C–O": 1.36, "O–S": 1.45, "C–S": 1.71, "C–Se": 1.85}, "neighbours": {"C1, C2, C3, C5, C9, C11, C13 and C16": "1 H at 1.08 to 1.09 Å and 2 C at 1.38 to 1.40 Å (C–C–C 118 to 121°)", "C4": "3 H at 1.09 Å and 1 O at 1.43 Å", "C6": "1 H at 1.08 Å, 1 C at 1.35 Å and 1 Se at 1.86 Å (C–C–Se 115°)", "C7": "2 C at 1.39 and 1.40 Å (121° apart) and 1 S at 1.75 Å", "C8 and C12": "2 C at 1.35 to 1.47 Å and 1 N at 1.41 Å", "C10": "1 O at 1.36 Å and 2 C at 1.39 and 1.40 Å", "C14": "1 N at 1.36 Å, 1 S at 1.71 Å and 1 Se at 1.85 Å", "C15": "3 C (1 at 1.39, 1 at 1.40 and 1 at 1.47 Å)", "H1, H2, H3, H4, H6, H7, H8, H9, H10, H11, H12 and H13": "1 C at 1.08 to 1.09 Å", "H5": "1 O at 1.01 Å, facing 1 O at 1.60 Å (O–H···O 170°)", "O1": "1 H at 1.01 Å and 1 S at 1.58 Å", "O2, O3 and O5": "1 S at 1.45 to 1.47 Å", "O4": "2 C at 1.36 and 1.43 Å (117° apart)", "N": "3 C (1 at 1.36 and 2 at 1.41 Å)", "Se": "2 C at 1.85 and 1.86 Å (85° apart)", "S1": "4 O at 1.45 to 1.58 Å", "S2": "2 C at 1.71 and 1.75 Å (90° apart)"}, "lowest_mixture_of_other_formulas": [{"formula": "C", "share_of_atoms": 0.421}, {"formula": "H2O", "space_group": "R-3", "share_of_atoms": 0.355, "formation_energy_eV_per_atom": -1.067, "structure_is_from": "the Materials Project"}, {"formula": "(NH4)2S5", "space_group": "P2_1/c", "share_of_atoms": 0.148, "formation_energy_eV_per_atom": -0.3, "structure_is_from": "the Materials Project"}, {"formula": "(NH4)2SO4", "space_group": "Pna2_1", "share_of_atoms": 0.049, "formation_energy_eV_per_atom": -0.92, "structure_is_from": "the Materials Project"}, {"formula": "Se", "share_of_atoms": 0.026}], "energy_above_that_mixture_meV_per_atom": 249}, "measured": ["Measured at 100 K: a = 4.641 Å, b = 18.263 Å, c = 9.448 Å and β = 94.29° (Mammadova et al., Acta Crystallographica E, 2013; COD 2237796). The relaxed volume is 3.2% smaller. In the measured cell, the relaxed fractional coordinates put every atom but H within 0.17 Å of its measured place, and every H within 0.40 Å. A measured place of H is often rough, above all where it was found with X-rays, which hardly see H and put it too near the atom that it is bonded to."], "notes_on_the_results": {"notes": ["DFT reaches this structure both by itself and after a learned potential has taken the relaxation's first steps. No distortion of lower symmetry was looked for, except any that an order of spins or orbitals brings, so the crystal may be unstable against one.", "The strongest bonds, judged by their lengths, form separate C₁₆H₁₂ONSeS and HSO₄ groups, and the shortest contact between those is H–O at 1.60 Å. That joins two of one kind of part, and not parts of different kinds. Between atoms other than H it is O–O at 2.60 Å.", "The formation energy is relative to graphite, H₂ molecules, O₂ molecules, N₂ molecules, trigonal Se and orthorhombic S₈.", "No moments survive from a start with parallel spins.", "The band gap is indirect, from the zone-boundary point k = (0.5, 0, 0) to Γ. The least direct gap lies at the zone-boundary point k = (0, 0, 0.5). Here k is in the reciprocal axes of the conventional cell."]}, "run_times": {"relaxation_and_ground_state": ["The learned potential PET-MAD, first guess at the structure, which DFT may not use (76 atoms): 57 s on 4 vCPUs (AMD EPYC).", "r²SCAN+rVV10 single point, 2 runs (76 atoms, 12 k-points, spin-polarised): 26 to 41 s each on 16 vCPUs (Intel Xeon).", "r²SCAN+rVV10 relaxation, 4 runs (76 atoms): from 33 s (10 k-points, 10 steps) to 72 s (12 k-points, 16 steps) on 16 vCPUs, summing to 3.7 min.", "r²SCAN+rVV10 single point with band energies, 2 runs (76 atoms, 12 k-points, bands at 41 k-points): 59 to 77 s each on 16 vCPUs (Intel Xeon).", "Together these used 2.0 vCPU-hours."]}}